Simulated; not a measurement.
{"material": "amorphous SiO₂/largely crystalline HfO₂ with an oxide layer of 75% Ge and 25% Ti", "family": "dipole layers between amorphous silica and largely crystalline hafnia", "design": {"dopant": "Ge", "codopant": "Ti", "share": 25}, "added_cations_1e14_per_cm2": {"Ge": 5.44, "Ti": 1.81}, "method": "Learned potentials made this structure. NEP89 quenched the two films, and PET-MAD relaxed them, and then, with every mass set to 25 u, melted the middle of the stack at 5000 K, held it at 3200 K for 4.5 ps, cooled it to 1400 K in 9 ps and then to 100 K, and relaxed it. r²SCAN at 500 eV (PAW, Γ point, dipole correction) then relaxed it for up to 12 steps, towards 0.12 eV/Å. Atoms tagged 0 stayed where the potentials put them, and those tagged 2 moved as one body. The undoped stacks' and crystalline oxides' values were calculated beforehand in the DFT code, with the same PAW files. A threshold shift is the vacuum step of a blank, which is the same stack with a layer of HfO₂, less this stack's.", "check_against_measurements": "This method missed its check: for six elements, differences between mean shifts were 0.32 V off, where 0.25 was allowed and predicting no change gives 0.44. That supports a large change's direction, and not its size. The other quantities are unchecked. No measured shift was compared for Ge. Measured with Ti alone, in other stacks: about +0.25 V for 1 nm of its oxide (Maeng et al., Applied Physics Letters 96, 082905, 2010).", "limits": "There is no silicon channel, gate metal or fixed charge, and the layer was put at the interface by hand. The potentials have no explicit long-range electrostatics. PET-MAD's energies favour large dipoles more than r²SCAN's do, so it probably exaggerates differences between layers. The slab's free faces can set its gap. The melt's height is fixed by an assumed volume for each oxide, which the added thickness mostly repeats.", "note": "This is one small glass. Its step scatters from glass to glass by 0.6 to 1.2 V, depending on the layer, so only the mean of many is a prediction. A state's shares are as the DFT code divides it among the atoms, and another division would give other shares.", "zero_of_the_shifts": "The blank only adds HfO₂ to HfO₂, which should shift nothing, yet its vacuum step lies 0.26 ± 0.05 V from that of the stack with no layer, for an unknown cause. So the zero of these shifts is unsure by about that much, and those from the blank were mostly more negative than the measured ones. This layer's mean shift is negative from the blank and positive from the stack with no layer, so the calculation doesn't show which way it moves a threshold.", "threshold_shift_of_all_cells_V": {"mean": -0.03, "standard_error": 0.064, "cells": 124, "mean_from_the_stack_with_no_layer": 0.237}, "r2SCAN": {"vacuum_step_hafnia_less_silica_eV": -1.607, "slab_gap_eV": 3.276, "highest_filled_state_shares": {"O": 0.94, "Si": 0.0, "Hf": 0.05, "Ge": 0.0, "Ti": 0.0}, "lowest_empty_state_shares": {"O": 0.25, "Si": 0.01, "Hf": 0.0, "Ge": 0.03, "Ti": 0.7}, "threshold_shift_V": -0.17, "largest_force_left_eV_per_angstrom": 0.079, "dopants": {"Ge": {"effective_coordination_number": 3.96, "oxygen_bond_angstrom": 1.758, "share_of_its_oxygens_on_Si": 0.35, "share_of_its_oxygens_on_Hf": 0.3}, "Ti": {"effective_coordination_number": 3.78, "oxygen_bond_angstrom": 1.802, "share_of_its_oxygens_on_Si": 0.62, "share_of_its_oxygens_on_Hf": 0.0}}, "Si_O_Si_bridges": 39, "oxygens_on_one_Si": 18, "O_O_bonds": 0}, "structure_from_the_learned_potentials": {"cell_angstrom": [10.5, 10.5, 30.0], "elements": "O O Si O Si Si Si O O O O Si O O O O O O O Si O Si O Si O Si Si O O Si O Si O O O O O Si O O Si O Si Si O O Si O O O O Si Si O O O Si O Si O O O O O O O O Si O Si Si O O O O O Hf O O Hf Hf Hf O O Hf O O O O O Hf O O Hf Hf Hf Hf O O O O O Hf O Hf O O O Hf O O O O O O O Hf Hf Hf Hf Hf O Hf Hf O O O O O O Hf O O Hf O O O Hf O O Hf O O O O O Ge O O O Ge Ti Ge O Ge Ge O O Ti O O O O O O O O Ge", "tags": "101011100100100101101010100100100100001110111010000001001110011101100010112121111111211222211212121111211221211222221111112121111111211112211111111111111111111111111111", "positions_angstrom": [[3.452, 1.337, 10.289], [4.858, 1.587, 7.868], [4.989, 6.879, 9.727], [4.294, 5.002, 6.947], [3.868, 4.845, 11.884], [4.7, 8.035, 15.853], [0.389, 9.994, 12.994], [9.667, 4.363, 6.351], [8.791, 8.791, 8.494], [5.032, 3.698, 12.017], [9.619, 6.216, 8.014], [8.195, 3.984, 6.972], [5.755, 8.116, 10.43], [8.882, 0.385, 5.4], [7.023, 5.058, 6.616], [4.33, 6.025, 10.901], [2.601, 3.229, 6.135], [0.662, 1.952, 10.71], [10.233, 4.485, 10.233], [2.325, 1.642, 6.236], [9.796, 0.65, 12.548], [7.65, 1.052, 6.246], [1.626, 10.116, 11.919], [9.894, 7.629, 8.751], [7.378, 9.784, 17.376], [5.708, 5.776, 7.204], [1.197, 8.036, 6.475], [7.69, 5.005, 10.772], [0.794, 8.129, 8.072], [0.125, 5.529, 6.921], [8.214, 8.378, 11.307], [8.999, 10.402, 8.5], [2.305, 1.253, 7.839], [3.481, 5.342, 13.374], [0.942, 1.291, 5.493], [7.701, 0.554, 7.798], [5.988, 5.991, 8.791], [3.509, 1.893, 8.746], [6.335, 9.399, 12.657], [8.605, 2.552, 10.951], [7.791, 5.532, 12.306], [0.524, 9.231, 5.622], [6.694, 8.133, 11.733], [6.368, 9.929, 18.638], [0.015, 3.773, 12.968], [8.339, 3.732, 8.569], [4.325, 5.428, 14.761], [3.242, 3.494, 8.755], [4.696, 9.592, 7.312], [5.389, 7.23, 6.542], [7.774, 2.646, 6.193], [4.857, 0.524, 6.61], [4.173, 8.086, 7.219], [9.232, 6.239, 12.494], [3.883, 7.493, 8.713], [3.593, 0.827, 5.627], [8.705, 3.954, 10.1], [10.06, 3.179, 18.737], [9.573, 7.616, 11.716], [1.544, 5.079, 7.581], [6.196, 0.616, 5.712], [6.306, 1.734, 13.675], [3.147, 8.373, 15.941], [10.291, 7.387, 10.3], [0.556, 6.672, 5.854], [9.243, 0.24, 10.031], [10.395, 8.484, 12.766], [10.387, 0.167, 5.98], [2.803, 8.039, 6.359], [2.924, 4.26, 7.35], [9.686, 1.348, 11.083], [10.269, 0.291, 7.59], [3.153, 4.344, 20.021], [8.425, 0.993, 21.704], [6.071, 4.547, 22.776], [5.11, 2.798, 21.226], [1.796, 6.293, 23.753], [5.113, 6.352, 21.108], [2.704, 0.606, 16.14], [3.667, 4.492, 17.944], [1.793, 6.336, 19.838], [1.536, 9.466, 16.251], [4.026, 0.385, 12.818], [6.974, 0.831, 19.264], [9.482, 1.045, 23.531], [7.605, 6.151, 20.189], [2.109, 2.788, 18.059], [6.07, 1.046, 22.784], [8.268, 2.794, 23.878], [3.126, 8.045, 23.715], [6.959, 6.299, 22.158], [2.864, 8.169, 20.127], [5.931, 4.74, 18.298], [1.797, 9.79, 23.757], [3.988, 8.088, 21.814], [6.96, 2.796, 22.159], [1.615, 2.848, 20.047], [8.266, 6.289, 23.874], [8.434, 8.094, 21.752], [9.68, 5.352, 16.366], [0.463, 1.202, 20.401], [2.502, 9.881, 21.909], [9.483, 4.545, 23.518], [9.571, 9.74, 19.64], [6.515, 2.798, 18.335], [3.122, 1.043, 23.704], [0.045, 2.787, 22.815], [3.914, 6.338, 18.758], [6.96, 9.797, 22.162], [8.46, 4.508, 21.848], [2.632, 6.239, 21.864], [8.265, 9.791, 23.884], [0.044, 6.292, 22.818], [0.044, 9.791, 22.826], [6.069, 8.047, 22.785], [0.757, 4.54, 24.591], [4.067, 4.537, 21.865], [4.046, 1.069, 21.846], [3.315, 0.949, 17.938], [9.269, 4.627, 19.98], [0.521, 4.028, 16.993], [9.622, 0.809, 17.533], [9.482, 8.045, 23.527], [8.988, 7.822, 19.721], [3.124, 4.547, 23.703], [5.004, 9.829, 21.363], [1.674, 5.29, 18.009], [4.86, 10.197, 18.211], [8.09, 7.214, 17.936], [8.148, 0.104, 15.012], [5.882, 6.693, 18.86], [3.038, 1.159, 20.024], [0.756, 1.045, 24.6], [9.159, 1.197, 19.476], [7.54, 2.42, 16.736], [3.592, 5.29, 16.156], [6.703, 8.684, 19.672], [1.795, 2.792, 23.751], [0.755, 8.039, 24.598], [7.784, 3.037, 19.971], [1.291, 9.689, 20.176], [0.479, 7.875, 20.488], [0.648, 4.547, 20.718], [2.618, 2.808, 21.935], [1.653, 3.688, 15.384], [6.642, 6.679, 12.479], [0.823, 2.799, 14.176], [0.058, 8.118, 16.72], [5.572, 7.696, 17.152], [4.637, 2.55, 17.836], [9.217, 7.017, 16.59], [5.518, 0.116, 13.646], [6.078, 3.427, 13.411], [0.73, 10.183, 14.534], [2.678, 0.988, 11.83], [7.384, 9.195, 15.767], [10.095, 6.191, 19.117], [2.525, 4.294, 11.205], [0.876, 3.677, 11.369], [7.598, 4.267, 13.279], [10.009, 2.392, 15.371], [5.611, 9.388, 15.248], [4.985, 6.917, 14.724], [1.765, 9.969, 18.263], [2.056, 2.222, 12.967], [5.377, 4.181, 14.798], [8.137, 7.717, 15.292], [8.791, 1.339, 16.114]]}, "structure_after_r2SCAN": {"cell_angstrom": [10.5, 10.5, 30.0], "elements": "O O Si O Si Si Si O O O O Si O O O O O O O Si O Si O Si O Si Si O O Si O Si O O O O O Si O O Si O Si Si O O Si O O O O Si Si O O O Si O Si O O O O O O O O Si O Si Si O O O O O Hf O O Hf Hf Hf O O Hf O O O O O Hf O O Hf Hf Hf Hf O O O O O Hf O Hf O O O Hf O O O O O O O Hf Hf Hf Hf Hf O Hf Hf O O O O O O Hf O O Hf O O O Hf O O Hf O O O O O Ge O O O Ge Ti Ge O Ge Ge O O Ti O O O O O O O O Ge", "tags": "101011100100100101101010100100100100001110111010000001001110011101100010112121111111211222211212121111211221211222221111112121111111211112211111111111111111111111111111", "positions_angstrom": [[3.481, 1.403, 10.309], [4.858, 1.587, 7.868], [5.046, 6.954, 9.709], [4.294, 5.002, 6.947], [3.894, 5.076, 11.96], [4.913, 8.378, 15.855], [0.479, 10.104, 13.034], [9.667, 4.363, 6.351], [8.791, 8.791, 8.494], [5.014, 3.89, 12.098], [9.619, 6.216, 8.014], [8.195, 3.984, 6.972], [5.912, 8.195, 10.285], [8.882, 0.385, 5.4], [7.023, 5.058, 6.616], [4.399, 6.215, 10.958], [2.601, 3.229, 6.135], [0.761, 2.042, 10.793], [10.281, 4.548, 10.172], [2.325, 1.642, 6.236], [9.84, 0.694, 12.54], [7.65, 1.052, 6.246], [1.709, 10.257, 11.963], [9.894, 7.629, 8.751], [7.479, 10.308, 17.416], [5.708, 5.776, 7.204], [1.197, 8.036, 6.475], [7.765, 5.1, 10.765], [0.794, 8.129, 8.072], [0.125, 5.529, 6.921], [8.294, 8.609, 11.405], [8.999, 10.402, 8.5], [2.305, 1.253, 7.839], [3.574, 5.654, 13.438], [0.942, 1.291, 5.493], [7.701, 0.554, 7.798], [5.988, 5.991, 8.791], [3.509, 1.893, 8.746], [6.225, 9.578, 12.501], [8.703, 2.639, 10.979], [7.826, 5.684, 12.284], [0.524, 9.231, 5.622], [6.742, 8.302, 11.663], [6.509, 10.467, 18.705], [0.063, 4.032, 12.965], [8.339, 3.732, 8.569], [4.433, 5.733, 14.819], [3.242, 3.494, 8.755], [4.696, 9.592, 7.312], [5.389, 7.23, 6.542], [7.774, 2.646, 6.193], [4.857, 0.524, 6.61], [4.173, 8.086, 7.219], [9.254, 6.392, 12.513], [3.883, 7.493, 8.713], [3.593, 0.827, 5.627], [8.749, 4.017, 10.087], [10.282, 3.727, 18.858], [9.628, 7.766, 11.75], [1.544, 5.079, 7.581], [6.196, 0.616, 5.712], [6.363, 1.936, 13.679], [3.378, 8.793, 15.959], [10.269, 7.448, 10.31], [0.556, 6.672, 5.854], [9.311, 0.339, 9.997], [10.532, 8.58, 12.78], [10.387, 0.167, 5.98], [2.803, 8.039, 6.359], [2.924, 4.26, 7.35], [9.764, 1.411, 11.089], [10.269, 0.291, 7.59], [3.306, 4.899, 20.125], [8.56, 1.544, 21.798], [6.217, 5.102, 22.875], [5.256, 3.352, 21.334], [1.942, 6.849, 23.851], [5.262, 6.898, 21.217], [2.833, 1.079, 16.197], [3.884, 5.017, 18.079], [1.949, 6.878, 19.935], [1.773, 9.887, 16.305], [3.997, 0.683, 12.912], [7.126, 1.367, 19.321], [9.627, 1.6, 23.629], [7.776, 6.709, 20.302], [2.296, 3.312, 18.133], [6.215, 1.602, 22.882], [8.413, 3.35, 23.976], [3.272, 8.6, 23.813], [7.105, 6.855, 22.256], [3.03, 8.711, 20.211], [6.127, 5.263, 18.398], [1.942, 10.346, 23.855], [4.136, 8.643, 21.911], [7.106, 3.351, 22.257], [1.775, 3.389, 20.137], [8.411, 6.844, 23.972], [8.579, 8.659, 21.85], [9.881, 5.844, 16.504], [0.63, 1.748, 20.526], [2.662, 10.423, 22.009], [9.629, 5.101, 23.616], [9.734, 10.291, 19.755], [6.697, 3.314, 18.387], [3.268, 1.598, 23.802], [0.19, 3.342, 22.913], [4.119, 6.884, 18.834], [7.105, 10.352, 22.26], [8.609, 5.049, 21.94], [2.783, 6.796, 21.963], [8.411, 10.346, 23.982], [0.19, 6.848, 22.916], [0.189, 10.346, 22.924], [6.215, 8.602, 22.883], [0.902, 5.095, 24.689], [4.218, 5.095, 21.973], [4.187, 1.621, 21.945], [3.453, 1.465, 18.003], [9.452, 5.171, 20.08], [0.755, 4.528, 17.075], [9.715, 1.367, 17.681], [9.627, 8.6, 23.625], [9.172, 8.379, 19.831], [3.27, 5.102, 23.801], [5.159, 10.385, 21.456], [1.861, 5.807, 18.116], [4.995, 10.712, 18.282], [8.288, 7.748, 18.048], [8.367, 0.545, 15.105], [6.08, 7.223, 18.936], [3.181, 1.688, 20.105], [0.902, 1.6, 24.698], [9.319, 1.746, 19.615], [7.665, 2.927, 16.749], [3.727, 5.667, 16.238], [6.847, 9.223, 19.736], [1.941, 3.347, 23.849], [0.901, 8.595, 24.696], [7.958, 3.574, 20.04], [1.465, 10.242, 20.258], [0.648, 8.432, 20.611], [0.808, 5.084, 20.85], [2.765, 3.354, 22.033], [1.76, 4.173, 15.373], [6.688, 6.849, 12.418], [0.94, 3.194, 14.229], [0.285, 8.588, 16.899], [5.786, 8.117, 17.167], [4.812, 3.062, 17.979], [9.432, 7.513, 16.725], [5.549, 0.332, 13.566], [6.087, 3.633, 13.468], [0.877, 10.332, 14.557], [2.646, 1.203, 11.854], [7.565, 9.652, 15.835], [10.287, 6.74, 19.24], [2.539, 4.544, 11.282], [0.913, 3.835, 11.38], [7.608, 4.454, 13.29], [10.202, 2.754, 15.454], [5.823, 9.71, 15.201], [5.152, 7.202, 14.773], [1.93, 10.484, 18.334], [2.072, 2.465, 13.014], [5.422, 4.431, 14.852], [8.382, 8.191, 15.403], [8.918, 1.805, 16.214]]}, "run_times": ["melt and quench of 2 cells with the learned potential PET-MAD, 64 runs (168 atoms): 2,478 to 6,967 s each on 4 vCPUs (AMD EPYC, Intel Xeon).", "r²SCAN relaxation, 127 runs (168 atoms): 91 to 1,007 s each on 16 vCPUs (AMD EPYC, Intel Xeon).", "HSE06 single point, 4 runs (168 atoms): 656 to 1,028 s each on 16 vCPUs (AMD EPYC, Intel Xeon)."]}